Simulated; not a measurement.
{"formula": "YRuO4", "space_group": "P2_1/c", "property": "orbital make-up of the electronic states", "method": {"name": "r²SCAN, with Löwdin's projections of the states", "program": "our DFT code", "known_error": "In our tests on 61 crystals, our DFT code and VASP agreed within 0.05 eV on a centre and 1 point on a share nine times in ten, but another choice of orbitals often changes a share by 10 to 60% of itself, and typically moves a centre by 0.1 eV, or by 0.3 for an early metal's d and 0.7 for a metal's p."}, "notes": ["Our DFT code projects the states on free atoms' orbitals, made orthogonal by Löwdin's method, and our own script averages over energy, so counts and shares are approximate.", "A shell's centre is the mean energy of the middle 80% of its filled states, over all its element's atoms, and its marks are the means around their 10% and 90% points. Its count includes its share of the bonds, so a formally empty shell has one too.", "What a shell has below the lowest energy that is counted, as in the 2s bands of N, O and F, is left out, so its count can be short.", "Energies are from the valence-band top, and states are counted down to −12 eV. A shell may have gaps between its marks, so its centre is a mean and needn't be a level. Weight in a distant band can pull a mark far out, and the centre too.", "The shares of the highest filled and the lowest empty state are means over any states that are degenerate with them. Those within 0.3 eV can differ, since a flatter band nearby can outweigh that state.", "The rest of the states lies in shells that aren't named, such as most elements' outer s, or in no orbital, as between the atoms. Most metals' empty p shells aren't projected on, so their neighbours' counts and shares take in part of that weight.", "The d shell of Y is wide enough to take in part of the neighbours' states, so its weight in the filled states can be too high.", "The remaining notes are on the crystal's structure and ground state.", "r²SCAN can choose the wrong magnetic order, or give one to a crystal that really has none."], "caution": "The crystal's structure or ground state is in some doubt; see the notes after the results.", "structure": {"cell": {"a": 7.444, "b": 5.297, "c": 7.377, "beta": 99.27}, "sites": [["Y", "4e", 0.1546, 0.218, 0.3945], ["Ru", "4e", 0.3365, 0.7286, 0.1975], ["O", "4e", 0.1113, 0.5184, 0.1746], ["O", "4e", 0.1833, 0.0046, 0.1221], ["O", "4e", 0.3309, 0.6351, 0.9436], ["O", "4e", 0.4373, 0.0997, 0.8017]], "relaxed_in": "r²SCAN", "starting_structure": "a calculated one from the Alexandria database"}, "values": {"filled_shells": {"Y 4d": {"electrons_per_atom": 1.1, "centre_eV": -3.37, "lower_mark_eV": -5.8, "upper_mark_eV": -1.3}, "Ru 4d": {"electrons_per_atom": 5.5, "centre_eV": -4.18, "lower_mark_eV": -6.5, "upper_mark_eV": -0.4}, "O 2p": {"electrons_per_atom": 4.8, "centre_eV": -3.04, "lower_mark_eV": -5.9, "upper_mark_eV": -1.0}}, "shares_within_0.3_eV_of_the_valence_band_top_percent": {"O 2p": 58, "Ru 4d": 37, "Y 4d": 2, "the rest": 3}, "shares_within_0.3_eV_of_the_conduction_band_bottom_percent": {"Ru 4d": 65, "O 2p": 28, "Y 4d": 2, "the rest": 5}, "shares_of_the_highest_filled_state_percent": {"O 2p": 65, "Ru 4d": 32, "Y 4d": 2, "the rest": 2}, "shares_of_the_lowest_empty_state_percent": {"Ru 4d": 68, "O 2p": 23, "Y 4d": 3, "the rest": 7}}, "ground_state": {"method": "r²SCAN", "program": "our DFT code", "energy_above_hull_meV_per_atom": 0, "magnetic_order": "antiferromagnetic"}, "notes_on_the_results": {"notes": ["The remaining notes are on the crystal's structure and ground state.", "Without a U, the gap in r²SCAN of a compound with moments on an open d shell can be several times too narrow.", "The ground state leaves out spin–orbit coupling, which is strong on Ru, and can change or remove the moments, and with them the order and any gap."]}, "run_times": {"this_property": ["Our DFT code, r²SCAN single point with density of states (48 atoms, 72 k-points, 352-point k-mesh for the density of states, spin-polarised): 4.3 min on 16 vCPUs (AMD EPYC)."]}}